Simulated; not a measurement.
{"formula": "BaCaAlF7", "space_group": "P2/c", "property": "phonon spectrum", "method": {"name": "harmonic phonons by finite displacements in r²SCAN", "program": "The DFT code for the forces and phonopy 4.13 for the interpolation, with our own scripts for the force constants and sums", "known_error": "In our tests of r²SCAN on insulators without moments, the highest optical frequency at Γ, without any longitudinal shift, was typically 1.3% from the measured one (91 crystals) and the entropy at 298 K 1.2% (62), with nine in ten within about 6 and 4%, but one soft polar mode was 30% too low."}, "notes": ["The force constants are from frozen waves at 8 distinct wavevectors, on a superlattice that is at least 10 Å across.", "The LO–TO splitting is from Born charges and ε∞ found by perturbation theory with r²SCAN.", "The optical frequencies at Γ are without the shift of the longitudinal modes.", "The sums over the modes are given whether or not the crystal survives to each temperature, and leave out anharmonicity and thermal expansion.", "An instability between the calculated wavevectors could be missed, as could a weak one to a uniform strain.", "The Debye temperature is that of a Debye spectrum with the same mean frequency, and can lie far from the usual one, which rests on the sound waves.", "The dispersion's lines are in the reciprocal axes of the conventional cell, and run from Γ up to the wave that doubles the primitive cell. A point with * is interpolated, which is least sure for the lowest branches, and can make a real mode imaginary. At ζ = 0 the longitudinal modes have their shift for that direction. Only the lowest and the highest modes are listed, and … stands for the rest.", "Wavevectors q are in the reciprocal axes of the conventional cell.", "The remaining notes are on the crystal's structure and ground state.", "The gap of a halide in r²SCAN is typically 25 to 35% too narrow, by our tests."], "structure": {"cell": {"a": 5.349, "b": 5.366, "c": 19.323, "beta": 103.73}, "sites": [["Ba", "4g", 0.1822, 0.2389, 0.4325], ["Ca", "2e", 0, 0.6784, 0.25], ["Ca", "2f", 0.5, 0.2051, 0.25], ["Al", "4g", 0.3183, 0.226, 0.6195], ["F", "4g", 0.0041, 0.282, 0.5606], ["F", "4g", 0.1581, 0.0304, 0.6756], ["F", "4g", 0.224, 0.3612, 0.3079], ["F", "4g", 0.2619, 0.4848, 0.674], ["F", "4g", 0.3398, 0.0464, 0.0658], ["F", "4g", 0.3838, 0.8604, 0.3188], ["F", "4g", 0.4639, 0.4076, 0.5641]], "relaxed_in": "r²SCAN", "starting_structure": "a measured one from the Crystallography Open Database"}, "values": {"has_imaginary_modes": false, "highest_frequency_cm-1": 687, "optical_frequencies_at_gamma_cm-1": [42, 42, 43, 43, 69, 72, 76, 76, 79, 82, 86, 88, 88, 88, 92, 97, 104, 119, 121, 124, 127, 128, 128, 134, 134, 139, 143, 144, 144, 149, 149, 159, 160, 162, 172, 173, 175, 195, 197, 197, 199, 201, 202, 227, 231, 231, 231, 232, 235, 235, 241, 241, 242, 242, 243, 245, 248, 251, 257, 262, 267, 310, 319, 319, 322, 330, 330, 332, 332, 340, 344, 345, 346, 352, 357, 357, 361, 370, 370, 378, 378, 382, 383, 384, 385, 386, 386, 390, 391, 392, 395, 401, 405, 416, 416, 417, 422, 424, 429, 430, 432, 536, 536, 538, 539, 573, 581, 581, 583, 584, 589, 598, 602, 625, 678, 679, 679], "highest_longitudinal_frequency_at_gamma_cm-1": 687, "frequencies_at_zone_boundary_cm-1": {"q = (0, 0, 1/2)": [18, 18, 25, 25, 51, 51, 56, 56, 66, 66, 74, 74, 84, 84, 86, 86, 89, 89, 105, 105, 120, 120, 126, 126, 135, 135, 137, 137, 143, 143, 147, 147, 149, 149, 160, 160, 172, 172, 174, 174, 196, 196, 199, 199, 202, 202, 229, 229, 231, 231, 234, 234, 239, 239, 242, 242, 243, 243, 248, 248, 259, 259, 270, 270, 317, 317, 321, 321, 331, 331, 332, 332, 344, 344, 346, 346, 357, 357, 358, 358, 370, 370, 378, 378, 382, 382, 386, 386, 387, 387, 391, 391, 399, 399, 410, 410, 417, 417, 422, 422, 430, 430, 432, 432, 536, 536, 538, 538, 581, 581, 584, 584, 591, 591, 600, 600, 678, 678, 679, 679], "q = (1/2, 1/2, 0)": [45, 48, 73, 73, 76, 80, 82, 89, 90, 92, 95, 98, 104, 104, 111, 112, 117, 118, 120, 124, 125, 125, 130, 131, 133, 141, 141, 143, 144, 146, 146, 151, 156, 159, 160, 163, 171, 172, 175, 175, 176, 184, 186, 188, 191, 193, 199, 200, 229, 232, 232, 239, 241, 242, 243, 247, 256, 257, 258, 259, 274, 275, 278, 279, 316, 316, 317, 322, 326, 327, 328, 329, 331, 338, 338, 340, 341, 344, 352, 353, 358, 360, 366, 369, 388, 390, 393, 393, 397, 400, 402, 403, 406, 408, 409, 410, 417, 419, 421, 424, 424, 434, 435, 440, 533, 537, 538, 542, 584, 590, 592, 592, 595, 602, 606, 608, 627, 627, 645, 645], "q = (1/2, 1/2, 1/2)": [46, 46, 73, 73, 78, 78, 84, 84, 92, 92, 96, 96, 104, 104, 112, 112, 116, 116, 123, 123, 124, 124, 131, 131, 137, 137, 143, 143, 144, 144, 149, 149, 157, 157, 161, 161, 171, 171, 175, 175, 180, 180, 187, 187, 193, 193, 200, 200, 230, 230, 237, 237, 241, 241, 245, 245, 256, 256, 258, 258, 274, 274, 280, 280, 315, 315, 320, 320, 326, 326, 330, 330, 336, 336, 338, 338, 343, 343, 354, 354, 358, 358, 367, 367, 390, 390, 395, 395, 398, 398, 401, 401, 407, 407, 411, 411, 416, 416, 422, 422, 430, 430, 437, 437, 534, 534, 540, 540, 586, 586, 592, 592, 599, 599, 607, 607, 627, 627, 646, 646], "q = (0, 1/2, 0)": [64, 70, 70, 74, 74, 79, 79, 82, 85, 89, 93, 97, 98, 98, 104, 105, 105, 109, 112, 115, 115, 125, 130, 131, 136, 137, 140, 141, 142, 146, 157, 158, 158, 159, 162, 168, 168, 169, 177, 179, 184, 192, 195, 198, 213, 213, 214, 221, 230, 231, 232, 232, 242, 242, 244, 245, 248, 249, 250, 251, 256, 259, 262, 263, 318, 320, 321, 322, 324, 325, 325, 329, 333, 336, 340, 341, 344, 346, 358, 358, 362, 364, 371, 371, 377, 380, 381, 385, 391, 393, 393, 395, 400, 403, 406, 411, 414, 415, 422, 423, 426, 427, 442, 450, 537, 537, 539, 539, 577, 578, 582, 586, 598, 608, 613, 627, 629, 653, 659, 680], "q = (0, 1/2, 1/2)": [69, 69, 70, 70, 77, 77, 80, 80, 85, 85, 94, 94, 100, 100, 104, 104, 109, 109, 112, 112, 122, 122, 129, 129, 134, 134, 139, 139, 148, 148, 157, 157, 158, 158, 163, 163, 169, 169, 178, 178, 188, 188, 196, 196, 212, 212, 219, 219, 231, 231, 232, 232, 243, 243, 245, 245, 247, 247, 251, 251, 257, 257, 262, 262, 318, 318, 322, 322, 324, 324, 327, 327, 334, 334, 342, 342, 344, 344, 359, 359, 362, 362, 371, 371, 378, 378, 384, 384, 392, 392, 394, 394, 398, 398, 412, 412, 412, 412, 423, 423, 426, 426, 446, 446, 537, 537, 539, 539, 578, 578, 583, 583, 601, 601, 622, 622, 637, 637, 673, 673], "q = (1/2, 0, 0)": [69, 70, 70, 72, 76, 79, 80, 82, 84, 87, 90, 92, 101, 102, 107, 108, 111, 112, 114, 117, 122, 122, 129, 132, 135, 135, 138, 138, 147, 151, 151, 154, 155, 160, 162, 168, 171, 173, 175, 182, 191, 192, 192, 192, 206, 208, 213, 220, 231, 232, 233, 233, 238, 240, 241, 246, 246, 248, 251, 252, 254, 257, 259, 260, 316, 319, 320, 320, 327, 328, 331, 332, 337, 344, 344, 346, 346, 349, 350, 357, 360, 366, 366, 368, 377, 379, 380, 384, 389, 391, 394, 395, 398, 400, 402, 408, 416, 417, 423, 426, 437, 438, 440, 441, 537, 537, 539, 539, 578, 581, 582, 588, 601, 601, 606, 615, 636, 652, 663, 678], "q = (1/2, 0, 1/2)": [70, 70, 72, 72, 77, 77, 80, 80, 85, 85, 91, 91, 102, 102, 107, 107, 111, 111, 115, 115, 120, 120, 133, 133, 135, 135, 139, 139, 147, 147, 153, 153, 157, 157, 166, 166, 172, 172, 178, 178, 191, 191, 192, 192, 207, 207, 217, 217, 231, 231, 233, 233, 238, 238, 245, 245, 246, 246, 251, 251, 256, 256, 259, 259, 318, 318, 319, 319, 328, 328, 332, 332, 341, 341, 345, 345, 346, 346, 355, 355, 364, 364, 367, 367, 378, 378, 382, 382, 389, 389, 395, 395, 398, 398, 409, 409, 413, 413, 426, 426, 438, 438, 441, 441, 537, 537, 539, 539, 579, 579, 585, 585, 599, 599, 613, 613, 641, 641, 673, 673]}, "dispersion_cm-1": {"(ζ, 0, 0)": {"ζ = 0": [0, 0, 0, 42, 42, 43, 44, 69, 72, 76, 79, 79, 82, 88, 88, 88, 88, 92, "…", 616, 664, 678, 679, 679], "ζ = 1/4*": [42, 48, 54, 55, 63, 69, 70, 77, 82, 84, 86, 93, 94, 95, 96, "…", 616, 648, 659, 669, 680], "ζ = 1/2": [69, 70, 70, 72, 76, 79, 80, 82, 84, 87, 90, 92, 101, 102, 107, "…", 615, 636, 652, 663, 678]}, "(0, ζ, 0)": {"ζ = 0": [0, 0, 0, 42, 42, 43, 45, 69, 72, 76, 79, 81, 82, 86, 88, 88, 90, "…", 625, 655, 679, 679, 686], "ζ = 1/4*": [38, 46, 56, 57, 65, 66, 71, 76, 80, 84, 87, 91, 94, 97, 97, 97, "…", 625, 643, 661, 665, 682], "ζ = 1/2": [64, 70, 70, 74, 74, 79, 79, 82, 85, 89, 93, 97, 98, 98, 104, 105, "…", 627, 629, 653, 659, 680]}, "(0, 0, ζ)": {"ζ = 0": [0, 0, 0, 42, 42, 43, 43, 69, 72, 76, 76, 79, 82, 87, 88, 88, 88, 92, "…", 602, 678, 679, 679, 679], "ζ = 1/4*": [11, 11, 26, 33, 33, 51, 51, 67, 69, 73, 75, 76, 83, 84, 86, "…", 601, 678, 679, 679, 679], "ζ = 1/2": [18, 18, 25, 25, 51, 51, 56, 56, 66, 66, 75, 75, 84, 84, 86, 86, 89, 89, 105, 105, 120, 120, 126, 126, 135, 135, 137, 137, 143, 143, "…", 584, 584, 591, 591, 600, 600, 678, 678, 679, 679]}}, "density_of_states": {"bin_width_cm-1": 40, "percent_of_modes": [0, 6, 11, 12, 8, 7, 9, 2, 12, 10, 9, 0, 0, 3, 4, 3, 2, 0]}, "mean_frequency_cm-1": 290, "mean_frequency_by_element_cm-1": {"Ba": 98, "Ca": 233, "Al": 466, "F": 300}, "debye_temperature_of_the_mean_frequency_K": 556, "widest_gap_cm-1": 83, "branch_groups": [{"branches": 64, "range_cm-1": [0, 280], "kinetic_energy_percent": {"F": 62, "Ba": 19, "Ca": 15}}, {"branches": 40, "range_cm-1": [308, 450], "kinetic_energy_percent": {"F": 88}}, {"branches": 4, "range_cm-1": [533, 542], "kinetic_energy_percent": {"F": 92}}, {"branches": 12, "range_cm-1": [573, 687], "kinetic_energy_percent": {"Al": 56, "F": 43}}], "zero_point_energy_meV_per_atom": 53.9, "vibrational_free_energy_meV_per_atom": {"50 K": 54, "100 K": 51, "200 K": 40, "298 K": 19, "600 K": -82, "1000 K": -272}, "vibrational_entropy_J_per_K_mol_atoms": {"50 K": 1.9, "100 K": 6.5, "200 K": 16.0, "298 K": 23.6, "600 K": 39.3, "1000 K": 51.7}, "isochoric_heat_capacity_J_per_K_mol_atoms": {"50 K": 4.0, "100 K": 9.9, "200 K": 17.3, "298 K": 20.7, "600 K": 23.7, "1000 K": 24.5}, "isochoric_specific_heat_at_298_K_J_per_g_K": 0.613, "mean_on_site_force_constant_N_per_m": {"Ba": 98, "Ca": 149, "Al": 405, "F": 124}, "rms_displacement_along_one_axis_at_298_K_Å": {"Ba": 0.095, "Ca": 0.086, "Al": 0.081, "F": 0.111}, "rms_displacement_along_one_axis_at_0_K_Å": {"Ba": 0.039, "Ca": 0.047, "Al": 0.045, "F": 0.064}, "rms_displacement_by_axis_at_298_K_Å": {"Ba": {"a": 0.099, "b": 0.1, "c": 0.086}, "Ca": {"a": 0.084, "b": 0.085, "c": 0.087}, "Al": {"a": 0.082, "b": 0.083, "c": 0.077}, "F": {"a": 0.111, "b": 0.113, "c": 0.11}}}, "ground_state": {"method": "r²SCAN", "program": "dft", "energy_above_hull_meV_per_atom": 0, "magnetic_order": "none"}, "notes_on_the_results": {"notes": ["The zone's boundary is listed only where a wave doubles the cell. The softest mode there has 45% of its kinetic energy on F, 33% on Ba and 14% on Ca."]}, "run_times": {"this_property": ["r²SCAN single point, 276 runs: from 23 s (40 atoms, 64 k-points) to 1.9 min (80 atoms, 32 k-points) on 16 vCPUs (AMD EPYC), summing to 4.9 h.", "r²SCAN DFPT permittivity and Born charges with their ground state (40 atoms, 18 k-points, further k-points of its own for the field's response): 49 s on 16 vCPUs (AMD EPYC).", "phonopy, phonon spectrum and thermal properties from given force constants (40 atoms): 31 s on 4 vCPUs (Intel Xeon).", "phonopy, phonon density of states from given force constants (40 atoms): 5 s on 4 vCPUs (Intel Xeon).", "phonopy, phonon dispersion from given force constants (40 atoms): 3 s on 4 vCPUs (Intel Xeon).", "Together these used 79 vCPU-hours."]}}